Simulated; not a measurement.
{"formula": "Sr3Au9In2", "space_group": "Immm", "property": "electric field gradients and quadrupole couplings", "method": {"name": "r²SCAN", "program": "dft", "known_error": "These runs use's own PAW data, which differ from the ground state's."}, "notes": ["The gradients are for atoms at rest. Vzz is the tensor's principal value of largest size. A coupling is the size of eQVzz/h, for the isotope's tabulated quadrupole moment Q (Stone, IAEA, INDC(NDS)-0833, 2021). A site's number counts its element's sites in the structure's order.", "Spin–orbit coupling is left out, which can move the gradients at and beside Au and In. In our tests it moved some heavy elements' by next to nothing, and Bi's in Bi₂Se₃ by over half."], "caution": "Some of these results are doubtful; see the notes after them.", "structure": {"cell": {"a": 4.619, "b": 9.958, "c": 13.965}, "sites": [["Sr", "2a", 0, 0, 0], ["Sr", "4i", 0, 0, 0.2884], ["Au", "2d", 0.5, 0, 0.5], ["Au", "8l", 0, 0.2905, 0.137], ["Au", "8l", 0, 0.3632, 0.3428], ["In", "4h", 0, 0.1862, 0.5]], "relaxed_in": "r²SCAN", "starting_structure": "a calculated one from the Alexandria database"}, "values": {"sites": {"Sr1": {"Vzz_1e21_V_per_m2": 1.22, "asymmetry": 0.41, "isotope": "87Sr", "quadrupole_coupling_size_MHz": 8.98, "highest_NQR_line_MHz": 1.48}, "Sr2": {"Vzz_1e21_V_per_m2": 3.27, "asymmetry": 0.87, "isotope": "87Sr", "quadrupole_coupling_size_MHz": 24.1, "highest_NQR_line_MHz": 3.76}, "Au1": {"Vzz_1e21_V_per_m2": 5.57, "asymmetry": 0.3, "Vzz_axis": "along a", "isotope": "197Au", "quadrupole_coupling_size_MHz": 73.7, "highest_NQR_line_MHz": 37.4}, "Au2": {"Vzz_1e21_V_per_m2": 16.3, "asymmetry": 0.17, "Vzz_axis": "at 71° to its shortest bond (to Au)", "isotope": "197Au", "quadrupole_coupling_size_MHz": 216, "highest_NQR_line_MHz": 109}, "Au3": {"Vzz_1e21_V_per_m2": -21.3, "asymmetry": 0.36, "Vzz_axis": "towards a neighbouring Au", "isotope": "197Au", "quadrupole_coupling_size_MHz": 282, "highest_NQR_line_MHz": 144}, "In": {"Vzz_1e21_V_per_m2": -5.34, "asymmetry": 0.18, "isotope": "115In", "quadrupole_coupling_size_MHz": 99.6, "highest_NQR_line_MHz": 16.6}}}, "ground_state": {"method": "r²SCAN", "program": "dft", "energy_above_hull_meV_per_atom": 16, "magnetic_order": "none"}, "notes_on_the_results": {"notes": ["By Löwdin's projections in the DFT code, Au1's d orbitals hold 9.69 electrons, and dxy + dx²−y² − (dxz + dyz)/2 − dz² is +0.03, with z along the axis of Vzz; Au2's d orbitals hold 9.73 electrons, and dxy + dx²−y² − (dxz + dyz)/2 − dz² is −0.01, with z along the axis of Vzz; Au3's d orbitals hold 9.71 electrons, and dxy + dx²−y² − (dxz + dyz)/2 − dz² is +0.01, with z along the axis of Vzz. These counts move charge from anions to cations, so they compare only between sites with like neighbours, and to about 0.03 electron. A positive imbalance makes Vzz more positive, but uneven p orbitals, which aren't counted, often outweigh it.", "The gradient at Au1, Au2 and Au3 is less sure than the known error says. Those of linear gold(I) were 11 to 38% too small, and those of square-planar gold(III) up to 1.9 mm/s off, most of all where the measured one is near zero.", "At Sr1, Sr2 and In, a coarser mesh of k-points may change the gradient by up to a quarter, or by 0.04 × 10²¹ V/m² where it is small.", "Where the asymmetry is near 1, Vzz's sign and axis say little."]}, "run_times": {"this_property": ["r²SCAN single point with electric field gradients (14 atoms, 675 k-points): 2.1 min on 4 vCPUs (Intel Xeon).", "r²SCAN single point with electric field gradients on a coarser k-mesh as a check (14 atoms, 288 k-points): 30 s on 4 vCPUs (Intel Xeon).", "r²SCAN single point (14 atoms, 288 k-points): 20 s on 16 vCPUs (AMD EPYC).", "Together these used 16 vCPU-minutes."]}}